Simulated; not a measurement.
{"series": "Hf through sheets with one metal vacancy", "what_changes": "the sheet", "about": "These values are gathered from the members' own records, and the series may have further members that aren't given here. A pair of members is compared in the methods that have both. The methods disagree on it if two put it in opposite orders, each by more than any stated margin, and it's otherwise too close to tell if one is within that margin. Signs are counted likewise. A percentage is null where the mean size is within the margin. Agreement between methods doesn't show that they're right.", "quantities": [{"quantity": "the barrier for one neutral atom to pass through, from where it lands on the upper face (0 where it falls into the opening; a low one can hide a deep trap, as it leaves out the energy to get away), in eV", "methods_and_checks": ["Plane-wave PAW DFT in our DFT code, on a neutral, free-standing sheet. r²SCAN+rVV10 (in TaS₂ and NbS₂, rev-vdW-DF2) relaxed the minima and paths, which the learned potential PET-MAD-S 1.6 proposed, and the other functionals are single points at its structures. The barriers are unchecked, as we found no measured one for a metal's passage through a known opening. Against related measurements, mostly on supported sheets or bulk crystals, r²SCAN+rVV10 missed two of our marks. Taking a top under the free atom's energy plus 0.3 eV as passable, it gave 4 of 5 reported outcomes (3 of them inferred with DFT's help), but not the only one that was blocked, Au at bilayer silica. For K on graphene it gave a binding 46% (0.46 eV) stronger, and a height just over 7% lower, than those on graphite, against marks of 25% and 7%. It met our marks on 6 bond lengths in graphene's holes (1.2% off on average; 4 are EXAFS fits of N-doped carbon powders) and on adatoms' sites and magnetism (5 of 6 right, but not Co's site). The search can miss a lower path or minimum. A second one, with other random starts and twice the effort, moved 5 of 58 random cases' barriers by over 0.1 eV: one down by 0.4 eV (53%), and four up by 8 to 14%. Another learned potential led DFT to a barrier over 0.1 eV lower in 2 of 27 (by 4 to 5%), and to such a deeper minimum in 1 of 28 (by 7% of its binding). Cells about twice as large moved 10 barriers by 0.05 eV on average (1.5% of their mean, but 45% of the smallest), and their binding energies by up to 7%, though the cases that depend most on the k-mesh weren't among them. In 4 cases VASP, on the same structures, differed by up to 0.02 eV in the barrier (at most 8%) and up to 0.13 eV in the binding energy (29% of that one)."], "members": [{"member": "monolayer 1H-MoSe₂", "note": "A trap lies on the path, out of which the atom has to climb about 6.8 eV in r²SCAN+rVV10, more than the barrier from above. A negative barrier means that those single points put the top's structure under the landing's, so that they show no barrier at that structure. In r²SCAN+rVV10 the opening holds the atom 11.1 eV more tightly than the perfect sheet does, so getting away costs more than passing.", "r²SCAN+rVV10": 0.06, "HSE06+rVV10": -0.07, "rev-vdW-DF2": 0.12, "RPBE": 0.13}, {"member": "monolayer 1H-MoS₂", "note": "From above the atom relaxes as far as it does from below, so no barrier was found on the way in. What holds it back is the depth of its minimum. In r²SCAN+rVV10 the opening holds the atom 11.8 eV more tightly than the perfect sheet does, so getting away costs more than passing.", "r²SCAN+rVV10": 0.0}, {"member": "monolayer 1H-MoTe₂", "note": "From above the atom relaxes as far as it does from below, so no barrier was found on the way in. What holds it back is the depth of its minimum. In r²SCAN+rVV10 the opening holds the atom 9.2 eV more tightly than the perfect sheet does, so getting away costs more than passing.", "r²SCAN+rVV10": 0.0}, {"member": "monolayer 1H-TaS₂", "note": "A trap lies on the path, out of which the atom has to climb about 3.9 eV in rev-vdW-DF2, more than the barrier from above. In rev-vdW-DF2 the opening holds the atom 5.4 eV more tightly than the perfect sheet does, so getting away costs more than passing.", "rev-vdW-DF2": 0.02, "r²SCAN+rVV10": 0.03, "RPBE": 0.03}, {"member": "monolayer 1H-WSe₂", "note": "From above the atom relaxes as far as it does from below, so no barrier was found on the way in. What holds it back is the depth of its minimum. From below, another drop stopped further out, at a height of -2.3 Å and 7.3 eV higher in r²SCAN+rVV10, and the hop in from there wasn't climbed. In r²SCAN+rVV10 the opening holds the atom 11.4 eV more tightly than the perfect sheet does, so getting away costs more than passing.", "r²SCAN+rVV10": 0.0}, {"member": "monolayer 1H-WS₂", "note": "From above the atom relaxes as far as it does from below, so no barrier was found on the way in. What holds it back is the depth of its minimum. In r²SCAN+rVV10 the opening holds the atom 12.0 eV more tightly than the perfect sheet does, so getting away costs more than passing.", "r²SCAN+rVV10": 0.0}, {"member": "monolayer 1T-PtSe₂", "note": "From above the atom relaxes as far as it does from below, so no barrier was found on the way in. What holds it back is the depth of its minimum. The finer k-mesh moved r²SCAN+rVV10's binding energy from 12.61 to 13.00 eV, so it probably depends on the cell's size too.", "r²SCAN+rVV10": 0.0}], "agreement": {"margin": 0.1, "all methods": {"on_each_member's_sign": {"agree": 0, "disagree": 0, "too_close_to_tell": 2}, "on_each_pair's_order": {"agree": 0, "disagree": 0, "too_close_to_tell": 1}}, "rev-vdW-DF2 against r²SCAN+rVV10": {"on_each_member's_sign": {"agree": 0, "disagree": 0, "too_close_to_tell": 2}, "on_each_pair's_order": {"agree": 0, "disagree": 0, "too_close_to_tell": 1}, "mean_difference": 0.025, "mean_absolute_difference_as_percent_of_the_mean_size": null, "mean_absolute_difference_in_changes_between_members_as_percent_of_their_mean_size": null}, "RPBE against r²SCAN+rVV10": {"on_each_member's_sign": {"agree": 0, "disagree": 0, "too_close_to_tell": 2}, "on_each_pair's_order": {"agree": 0, "disagree": 0, "too_close_to_tell": 1}, "mean_difference": 0.035, "mean_absolute_difference_as_percent_of_the_mean_size": null, "mean_absolute_difference_in_changes_between_members_as_percent_of_their_mean_size": null}}}, {"quantity": "the atom's binding energy in the deepest minimum that was found at the opening with the sheet's atoms in their places, from the free atom (positive where it binds), in eV", "methods_and_checks": ["Plane-wave PAW DFT in our DFT code, on a neutral, free-standing sheet. r²SCAN+rVV10 (in TaS₂ and NbS₂, rev-vdW-DF2) relaxed the minima and paths, which the learned potential PET-MAD-S 1.6 proposed, and the other functionals are single points at its structures. The barriers are unchecked, as we found no measured one for a metal's passage through a known opening. Against related measurements, mostly on supported sheets or bulk crystals, r²SCAN+rVV10 missed two of our marks. Taking a top under the free atom's energy plus 0.3 eV as passable, it gave 4 of 5 reported outcomes (3 of them inferred with DFT's help), but not the only one that was blocked, Au at bilayer silica. For K on graphene it gave a binding 46% (0.46 eV) stronger, and a height just over 7% lower, than those on graphite, against marks of 25% and 7%. It met our marks on 6 bond lengths in graphene's holes (1.2% off on average; 4 are EXAFS fits of N-doped carbon powders) and on adatoms' sites and magnetism (5 of 6 right, but not Co's site). The search can miss a lower path or minimum. A second one, with other random starts and twice the effort, moved 5 of 58 random cases' barriers by over 0.1 eV: one down by 0.4 eV (53%), and four up by 8 to 14%. Another learned potential led DFT to a barrier over 0.1 eV lower in 2 of 27 (by 4 to 5%), and to such a deeper minimum in 1 of 28 (by 7% of its binding). Cells about twice as large moved 10 barriers by 0.05 eV on average (1.5% of their mean, but 45% of the smallest), and their binding energies by up to 7%, though the cases that depend most on the k-mesh weren't among them. In 4 cases VASP, on the same structures, differed by up to 0.02 eV in the barrier (at most 8%) and up to 0.13 eV in the binding energy (29% of that one)."], "members": [{"member": "monolayer 1H-MoSe₂", "r²SCAN+rVV10": 13.4, "HSE06+rVV10": 13.98, "rev-vdW-DF2": 12.66, "RPBE": 11.78}, {"member": "monolayer 1H-MoS₂", "r²SCAN+rVV10": 14.61, "HSE06+rVV10": 15.41, "rev-vdW-DF2": 13.78, "RPBE": 12.81}, {"member": "monolayer 1H-MoTe₂", "r²SCAN+rVV10": 11.31, "HSE06+rVV10": 11.7, "rev-vdW-DF2": 10.81, "RPBE": 10.07}, {"member": "monolayer 1H-TaS₂", "rev-vdW-DF2": 12.58, "r²SCAN+rVV10": 13.29, "RPBE": 11.8}, {"member": "monolayer 1H-WSe₂", "r²SCAN+rVV10": 13.21, "HSE06+rVV10": 13.85, "rev-vdW-DF2": 12.4, "RPBE": 11.53}, {"member": "monolayer 1H-WS₂", "r²SCAN+rVV10": 14.15, "HSE06+rVV10": 14.81, "rev-vdW-DF2": 13.38, "RPBE": 12.39}, {"member": "monolayer 1T-PtSe₂", "note": "The finer k-mesh moved r²SCAN+rVV10's binding energy from 12.61 to 13.00 eV, so it probably depends on the cell's size too.", "r²SCAN+rVV10": 13.0, "HSE06+rVV10": 13.26, "rev-vdW-DF2": 11.9, "RPBE": 11.21}], "agreement": {"margin": 0.1, "all methods": {"on_each_member's_sign": {"agree": 7, "disagree": 0}, "on_each_pair's_order": {"agree": 19, "disagree": 0, "too_close_to_tell": 2}}, "rev-vdW-DF2 against r²SCAN+rVV10": {"on_each_member's_sign": {"agree": 7, "disagree": 0}, "on_each_pair's_order": {"agree": 19, "disagree": 0, "too_close_to_tell": 2}, "mean_difference": -0.78, "mean_absolute_difference_as_percent_of_the_mean_size": 5.9, "mean_absolute_difference_in_changes_between_members_as_percent_of_their_mean_size": 17.0}, "RPBE against r²SCAN+rVV10": {"on_each_member's_sign": {"agree": 7, "disagree": 0}, "on_each_pair's_order": {"agree": 19, "disagree": 0, "too_close_to_tell": 2}, "mean_difference": -1.63, "mean_absolute_difference_as_percent_of_the_mean_size": 12.2, "mean_absolute_difference_in_changes_between_members_as_percent_of_their_mean_size": 19.5}, "HSE06+rVV10 against r²SCAN+rVV10": {"on_each_member's_sign": {"agree": 6, "disagree": 0}, "on_each_pair's_order": {"agree": 15, "disagree": 0}, "mean_difference": 0.555, "mean_absolute_difference_as_percent_of_the_mean_size": 4.2, "mean_absolute_difference_in_changes_between_members_as_percent_of_their_mean_size": 17.7}}}]}